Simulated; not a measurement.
{"material": "TiSi on Cd₂SeTe(110)", "family": "semiconductors under one contact", "design": {"semiconductor": "Cd2SeTe", "face": "(110)", "contact": "TiSi"}, "name": "TiSi on Cd₂SeTe(110)", "semiconductor": "Cd2SeTe", "semiconductor_face": "(110)", "contact": "TiSi", "contact_structure": "FeB type", "contact_space_group": "Pnma", "spin": "none, so any magnetic order is left out", "terminating_element": null, "segregated_element": null, "method": "Periodic cells of alternating semiconductor and contact, each with two interfaces and its own orientation of the contact, which takes the strain. The learned potential PET-MAD chose each cell's endings and arrangement. Our DFT code then relaxed all but the semiconductor's middle in r²SCAN (PAW, 480 eV). A barrier joins r²SCAN's Fermi level to the bulk's HSE06 band edges through the electrostatic potential in that middle, with spin–orbit coupling in the valence edge. It and the interface energy are means of the cell's two interfaces. The interface energy is against the bulk semiconductor and the strained contact, whose strain energy is the learned potential's, at the chemical potentials given, which are in the middle of any range that is left free, and against the pure element for any added atoms. That with no reservoir has each cell at the potentials that favour it least, of those that the two crystals allow with the difference between the two mixed elements held as given. A relaxation has settled once its forces are under 0.12 eV/Å and the next step promises under 0.03 eV, or once they are under 0.35 eV/Å and two steps have gained under 0.03 eV.", "check_against_measurements": {"summary": "The calculated electron barriers were compared with 84 published values, for cleanly laid metals and a few silicides on 16 semiconductors, and their difference between two semiconductors under one contact was 0.42 eV off (root mean square), or 0.38 eV without two partly finished cases. Diamond, SiC, GaN and ZnO were then set aside, as their barriers had been 0.6 to 1.2 eV off in separate checks of changing the contact, and on the other eleven it was 0.30 eV off, against 0.58 eV for predicting none, with barriers that were 0.16 eV too low on average, and nearly 0.4 eV on ZnS, ZnTe and CdTe. The difference between two contacts on one III–V crystal was worse than predicting none, and so was that between two nitrides or other such compounds on Si or Ge. On Ge, counting a later comparison, six of the seven contacts that were calculated under 0.35 eV measure 0.49 to 0.60. The ordered alloys, InAs, GaSb, AlSb, AlP, BP, BAs, BeTe, CdSe, the polar faces of CdS, compound contacts on any of these but Si and Ge, hole barriers, interface energies and the effect of changing the face are unchecked.", "properties": {"electron barrier": {"bar": "missed, with an error in a change of 0.42 eV, against a bar of 0.40 and 1.50 for predicting no change, once two partly finished cases are counted", "least_change_taken_as_resolved": "0.45 eV"}}, "failed": {"a barrier's change between two contacts on one III–V crystal": "an error in a change of 0.22 eV, against a bar of 0.40 and 0.17 for predicting no change", "a barrier's change between two nitrides or other such compounds on Si or Ge": "an error in a change of 0.36 eV, against a bar of 0.40 and 0.26 for predicting no change"}}, "notes": ["with one cell, the barrier is that of the arrangement found, and another search could give a different one", "every interface is clean and at 0 K; the search lets the outer 3 to 4 Å of each crystal mix, which for a reactive metal can take up most or all of the contact, as that may be only 11 Å thick", "the search is short and can miss the lowest arrangement, and the barriers have no image lowering or band bending", "the k-mesh is shifted to leave out the zone's centre, so states at a band's very edge aren't sampled; a negative barrier means that the Fermi level lies in the band, and its size is rough", "VASP supplied the band edges' small steps from the k-mesh to the true extrema, and the spin–orbit shift", "the two mixed elements' chemical potentials differ as the energies of formation of CdSe and CdTe do, or as nearly as the contact allows", "Cd₂SeTe is an ordered crystal, which stands for the alloy with equal parts", "a parent compound's calculated gap is 0.2 to 0.4 eV too narrow, so this crystal's is probably narrower than the real alloy's"], "caution": "Some of these results are doubtful; see the notes after them.", "electron_barrier_eV": -0.07, "hole_barrier_eV": 1.16, "hse06_band_gap_eV": 1.1, "interface_energy_J_per_m2": 0.3, "interface_energy_with_no_reservoir_J_per_m2": 1.45, "values_are": "means over the cells", "cells_without_a_result": 0, "barrier_standard_error_eV": 0.82, "barrier_standard_error_is": "from the difference between a cell's two interfaces", "chemical_potentials_against_the_elements_eV": {"Cd": -0.55, "Se": -0.95, "Te": -0.55, "Ti": -0.8, "Si": -0.8}, "cells": [{"contact_face": "(100)", "contact_strains_percent": [3.7, 0.9], "area_angstrom2": 56.9, "formula": "Cd19Se14Si24Te11Ti30", "electron_barrier_eV": -0.07, "hole_barrier_eV": 1.16, "interface_energy_J_per_m2": 0.3, "rough_electron_barriers_at_the_semiconductors_upper_and_lower_faces_from_the_field_in_its_middle_eV": [-0.89, 0.76], "k_mesh": [4, 4, 1], "largest_force_eV_per_angstrom": 0.069, "relaxation_settled": true, "thickest_mixed_layer_angstrom": 0.0, "contact_atoms": 54, "contact_atoms_over_3.6_angstrom_from_the_semiconductors": 37, "structure_from_the_learned_potential": {"lattice_angstrom": [[0.0, 6.324, 0.0], [-9.002, 0.0, 0.0], [-0.749, -1.612, 40.043]], "species": ["Ti", "Ti", "Ti", "Si", "Si", "Si", "Si", "Si", "Si", "Ti", "Ti", "Ti", "Ti", "Ti", "Ti", "Se", "Se", "Te", "Se", "Te", "Te", "Cd", "Cd", "Se", "Cd", "Se", "Cd", "Cd", "Te", "Cd", "Te", "Se", "Cd", "Se", "Cd", "Cd", "Te", "Cd", "Te", "Se", "Cd", "Se", "Cd", "Cd", "Te", "Cd", "Te", "Se", "Cd", "Se", "Cd", "Cd", "Cd", "Te", "Te", "Cd", "Se", "Se", "Se", "Ti", "Ti", "Ti", "Ti", "Ti", "Ti", "Si", "Si", "Si", "Si", "Si", "Si", "Ti", "Ti", "Ti", "Ti", "Ti", "Ti", "Si", "Si", "Si", "Si", "Si", "Si", "Ti", "Ti", "Ti", "Ti", "Ti", "Ti", "Si", "Si", "Si", "Si", "Si", "Si", "Ti", "Ti", "Ti"], "cartesian_positions_angstrom": [[-2.198, 4.451, -16.129], [-5.215, 2.352, -16.12], [-8.203, 0.267, -16.101], [-0.717, 2.389, -15.341], [-3.753, 0.297, -15.326], [-6.743, 4.55, -15.268], [-4.394, 4.38, -14.697], [-1.434, 0.153, -14.644], [-7.367, 2.326, -14.586], [-2.931, 2.355, -13.961], [-9.002, 4.463, -13.946], [-5.951, 0.298, -13.921], [-0.022, 1.368, -12.985], [-3.059, 5.412, -12.852], [-5.77, 3.526, -12.762], [-4.42, 1.332, -12.168], [-1.424, 3.39, -12.138], [-7.592, 5.592, -11.847], [-4.346, 4.482, -10.906], [-6.764, 1.777, -9.218], [-2.246, 1.553, -9.171], [-4.577, 0.03, -8.825], [-8.936, 0.294, -8.357], [-4.486, 4.73, -6.706], [-6.684, 3.215, -6.827], [0.007, 4.637, -6.657], [-2.296, 3.159, -6.884], [-4.501, 6.213, -4.5], [-6.751, 1.58, -4.5], [0.0, 6.213, -4.5], [-2.25, 1.58, -4.5], [-4.501, 4.744, -2.25], [-6.751, 3.273, -2.25], [0.0, 4.744, -2.25], [-2.25, 3.273, -2.25], [-4.501, 6.213, 0.0], [-6.751, 1.58, 0.0], [0.0, 6.213, 0.0], [-2.25, 1.58, 0.0], [-4.501, 4.744, 2.25], [-6.751, 3.273, 2.25], [0.0, 4.744, 2.25], [-2.25, 3.273, 2.25], [-4.501, 6.213, 4.5], [-6.751, 1.58, 4.5], [0.0, 6.213, 4.5], [-2.25, 1.58, 4.5], [-4.474, 4.708, 6.738], [-6.763, 3.292, 6.731], [-0.07, 4.663, 6.702], [-2.284, 3.105, 6.894], [-4.356, 0.35, 8.432], [-0.174, 0.256, 8.443], [-6.799, 1.608, 8.982], [-2.243, 1.78, 9.447], [-7.799, 3.4, 11.05], [-2.242, 5.011, 12.394], [-5.151, 2.818, 12.406], [-8.226, 0.709, 12.424], [-0.662, 2.895, 13.257], [-6.743, 4.901, 13.281], [-3.68, 0.724, 13.305], [-3.7, 3.916, 14.22], [-6.695, 1.774, 14.229], [-0.722, 6.026, 14.237], [-5.155, 5.919, 14.966], [-2.13, 1.732, 14.968], [-8.143, 3.804, 15.016], [-1.487, 3.967, 15.632], [-4.478, 1.839, 15.633], [-7.496, 6.054, 15.637], [-2.957, 6.021, 16.434], [-5.947, 3.896, 16.434], [-8.958, 1.789, 16.44], [-2.945, 2.844, 17.44], [-8.953, 4.949, 17.452], [-5.95, 0.728, 17.44], [-1.498, 0.809, 18.268], [-7.496, 2.914, 18.266], [-4.497, 5.023, 18.264], [-5.145, 2.769, 18.85], [-2.148, 4.88, 18.854], [-8.146, 0.663, 18.855], [-3.689, 0.728, 19.686], [-0.688, 2.838, 19.686], [-6.691, 4.943, 19.686], [-3.689, 3.887, 20.676], [-0.69, 6.0, 20.676], [-6.691, 1.784, 20.679], [-2.138, 1.717, 21.515], [-8.147, 3.83, 21.512], [-5.149, 5.93, 21.509], [-4.497, 1.859, 22.092], [-1.491, 3.975, 22.102], [-7.502, 6.084, 22.099], [-2.956, 5.999, 22.915], [-8.928, 1.805, 22.931], [-5.96, 3.894, 22.921]]}, "structure_relaxed_in_r2scan": {"lattice_angstrom": [[0.0, 6.324, 0.0], [-9.002, 0.0, 0.0], [-0.75, -1.615, 39.997]], "species": ["Ti", "Ti", "Ti", "Si", "Si", "Si", "Si", "Si", "Si", "Ti", "Ti", "Ti", "Ti", "Ti", "Ti", "Se", "Se", "Te", "Se", "Te", "Te", "Cd", "Cd", "Se", "Cd", "Se", "Cd", "Cd", "Te", "Cd", "Te", "Se", "Cd", "Se", "Cd", "Cd", "Te", "Cd", "Te", "Se", "Cd", "Se", "Cd", "Cd", "Te", "Cd", "Te", "Se", "Cd", "Se", "Cd", "Cd", "Cd", "Te", "Te", "Cd", "Se", "Se", "Se", "Ti", "Ti", "Ti", "Ti", "Ti", "Ti", "Si", "Si", "Si", "Si", "Si", "Si", "Ti", "Ti", "Ti", "Ti", "Ti", "Ti", "Si", "Si", "Si", "Si", "Si", "Si", "Ti", "Ti", "Ti", "Ti", "Ti", "Ti", "Si", "Si", "Si", "Si", "Si", "Si", "Ti", "Ti", "Ti"], "cartesian_positions_angstrom": [[-2.19, 4.447, -16.118], [-5.213, 2.35, -16.116], [-8.206, 0.255, -16.102], [-0.711, 2.382, -15.364], [-3.742, 0.294, -15.35], [-6.741, 4.539, -15.3], [-4.397, 4.383, -14.724], [-1.439, 0.156, -14.647], [-7.372, 2.33, -14.6], [-2.936, 2.373, -13.993], [-8.995, 4.468, -13.972], [-5.956, 0.298, -13.962], [-0.03, 1.389, -12.988], [-3.092, 5.391, -12.831], [-5.749, 3.556, -12.764], [-4.44, 1.336, -12.21], [-1.432, 3.387, -12.166], [-7.566, 5.622, -11.881], [-4.33, 4.457, -10.844], [-6.778, 1.774, -9.193], [-2.248, 1.536, -9.148], [-4.597, 0.015, -8.866], [-8.944, 0.29, -8.322], [-4.482, 4.735, -6.692], [-6.672, 3.236, -6.83], [0.01, 4.628, -6.628], [-2.297, 3.183, -6.898], [-4.501, 6.213, -4.5], [-6.751, 1.58, -4.5], [0.0, 6.213, -4.5], [-2.25, 1.58, -4.5], [-4.501, 4.744, -2.25], [-6.751, 3.273, -2.25], [0.0, 4.744, -2.25], [-2.25, 3.273, -2.25], [-4.501, 6.213, 0.0], [-6.751, 1.58, 0.0], [0.0, 6.213, 0.0], [-2.25, 1.58, 0.0], [-4.501, 4.744, 2.25], [-6.751, 3.273, 2.25], [0.0, 4.744, 2.25], [-2.25, 3.273, 2.25], [-4.501, 6.213, 4.5], [-6.751, 1.58, 4.5], [0.0, 6.213, 4.5], [-2.25, 1.58, 4.5], [-4.464, 4.676, 6.706], [-6.76, 3.261, 6.761], [-0.052, 4.663, 6.699], [-2.257, 3.104, 6.898], [-4.341, 0.301, 8.414], [-0.111, 0.228, 8.48], [-6.749, 1.582, 9.007], [-2.222, 1.74, 9.405], [-7.809, 3.406, 11.082], [-2.237, 5.028, 12.429], [-5.154, 2.844, 12.442], [-8.242, 0.736, 12.459], [-0.685, 2.909, 13.292], [-6.746, 4.919, 13.311], [-3.681, 0.729, 13.334], [-3.699, 3.931, 14.285], [-6.702, 1.812, 14.286], [-0.724, 6.032, 14.3], [-5.17, 5.938, 14.999], [-2.147, 1.741, 14.999], [-8.162, 3.829, 15.04], [-1.488, 3.962, 15.672], [-4.479, 1.844, 15.661], [-7.491, 6.062, 15.668], [-2.962, 6.021, 16.442], [-5.956, 3.9, 16.438], [-8.964, 1.795, 16.446], [-2.945, 2.836, 17.478], [-8.947, 4.946, 17.487], [-5.948, 0.727, 17.476], [-1.49, 0.803, 18.272], [-7.493, 2.909, 18.271], [-4.493, 5.018, 18.267], [-5.152, 2.775, 18.85], [-2.152, 4.884, 18.85], [-8.15, 0.669, 18.854], [-3.692, 0.737, 19.645], [-0.693, 2.848, 19.648], [-6.697, 4.953, 19.646], [-3.69, 3.896, 20.684], [-0.695, 6.006, 20.679], [-6.693, 1.794, 20.685], [-2.145, 1.719, 21.48], [-8.152, 3.834, 21.48], [-5.154, 5.934, 21.475], [-4.494, 1.855, 22.057], [-1.49, 3.969, 22.068], [-7.501, 6.081, 22.066], [-2.949, 5.986, 22.843], [-8.926, 1.796, 22.857], [-5.953, 3.886, 22.848]]}}], "notes_on_the_results": {"notes": ["in cell 1 the two interfaces together are rich in the semiconductor's anions, as the search could choose among a face's endings and add atoms; a real contact with fewer to draw on could have another barrier", "at electron barriers under 0.14 eV the Fermi level is inside r²SCAN's own conduction band, whose electrons may hold the barrier up", "the search could add or remove atoms at the chemical potentials given, as if from a reservoir, and the interface energy includes what that gained; had the two crystals been their only source, with pure elements left over or the alloy's proportions shifted, the same cells would give 1.45 J/m², or less if those elements reacted in turn"]}, "run_times": ["structure search with the learned potential PET-MAD, 2 runs (98 to 148 atoms): 923 to 1,001 s each on 16 vCPUs (AMD EPYC).", "r²SCAN relaxation in our DFT code (98 atoms): 103 s on 16 vCPUs (AMD EPYC).", "r²SCAN single point in our DFT code (98 atoms): 463 s on 16 vCPUs (AMD EPYC)."]}